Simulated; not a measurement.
{"title": "Infrared bands before and after a step. Dissociative adsorption, on bare Ge(100), with buckled dimers (p(2×2)): MoO₂Cl₂ dissociates at its bond to Cl", "sort": "dissociative adsorption", "process": "Steps of this sort occur in chemical vapour and atomic layer deposition. These molecules and this surface are one of many combinations that were calculated for comparison, and need not be a working process.", "equation": "MoO₂Cl₂ → MoO₂Cl* + Cl*", "notation": "A star marks what is bound to the surface.", "surface": "bare Ge(100), with buckled dimers (p(2×2))", "molecules": ["MoO₂Cl₂, dichlorodioxomolybdenum"], "series": [{"series": "on several surfaces: MoO₂Cl₂ dissociates at its bond to Cl", "what_changes": "the surface", "here": "bare Ge(100), with buckled dimers (p(2×2))"}, {"series": "on bare Ge(100), with buckled dimers (p(2×2)): MoO₂Cl₂ loses one Cl after another, the first as it arrives from the gas", "what_changes": "the number of ligands already lost", "here": 0}], "method": {"structures": "The slab was cut from the bulk crystal, with 7 atomic layers and an H-capped back. The lowest 2 layers and their H are held. The cell has r²SCAN+rVV10's own lattice constants. The p(2×2) buckling stands in for the real face's closely related c(4×2). A learned potential (or in a few steps a rule) proposed the step's product, and r²SCAN+rVV10 in our DFT code relaxed it and the surface before the step. Lower forms may exist. The periodic cell is 11.31 by 11.31 Å at 90°, with about 10 Å of vacuum along z. For this record each method relaxed all but the 32 held atoms again, in that same cell, by our quasi-Newton optimiser on VASP's forces, to 0.015 eV/Å unless a doubt says otherwise.", "dft": "Plane-wave PAW DFT in VASP 6.6.1, with a cutoff of 520 eV, a 2×2 mesh of k-points shifted from Γ by 0.5 and 0.5 of a step, Gaussian smearing of 0.01 eV, a dipole correction, and no spin unless a note says so. The slab's Ge has no semicore shells, but for some or all of the atoms that move. A value is r²SCAN+rVV10's unless it names another method.", "vibrations": "Each method's force constants are from central differences of its forces, at ±0.03 Å, or ±0.015 Å for an H on C, N, O, F or another H. Only the atoms whose positions are listed move: the added and the reacting groups, some other groups whose bond to H the step stretches, shortens or turns, and some of the atoms that hold them. The others are held in place, and atoms that a translation of the slab relates share their constants.", "bands": "A band gathers nearby modes with one assignment, and gives their summed intensity and their mean wavenumber, weighted by the intensities of r²SCAN+rVV10's modes. Another method's modes, and those with every moving H replaced by D, are matched by overlap, and left out where that is poor. Modes under 300 cm⁻¹ aren't given, nor the slab's own, nor most that are dark because like groups move out of phase. A band's coupling is the kinetic energy that the held neighbours would have as free masses, as a share of its own. It's stated from 4%, where the band is less sure, and the band is left out from 8%, or from 30% for a ligand's own motion. Some that are given still lie among the slab's own phonons, and would mix with them.", "assignments": "Our code makes the assignments, by each bond's share of the potential energy and the bends' kinetic energies. Shares are rough for bends, and for bonds in a ring or a bridge, so a name with a share under half is unsure too. “On” lists a group's bonded neighbours, and a dash says nothing of a bond's order. A force constant is the Cartesian one between the bond's two atoms, along the bond, and not a valence one.", "intensities": "An intensity is the usual double-harmonic one, per mole of cells, for only the named directions of the field. The normal one is from the slope of the whole cell's dipole, so it includes the slab's screening, and is that for a field in the vacuum. That slope is found from the forces in fields of ±0.1 V/Å. The in-plane one sums both directions, from PBEsol's Born charges by perturbation theory, with no dipole correction. These are rough on so few k-points, and what their sum misses zero by is taken off the slab's own heavy atoms. "}, "known_errors": ["Against 31 measured bands of groups on semiconductors, r²SCAN+rVV10's wavenumbers (with anharmonicity for stretches of H, and otherwise harmonic) are a median 0.6% off, or 12 cm⁻¹, with 12 too high. 30 are within 6%, and the worst is 7% off. Of 23 differences of 20 cm⁻¹ or more between like bands, 23 have the right sign, and their median error is 30%. That passed our marks, which were a median of 2.5%, nine in ten within 6%, four signs in five, and differences to 50%.", "Intensities weren't checked on surfaces. In 21 measured bands of 8 small gases, r²SCAN+rVV10's are a median 18% off, and lie between 0.7 and 1.6 times the measured ones, which are themselves unsure by 10 to 20%.", "On 10 structures, letting one more shell of atoms move moved the bands above 1200 cm⁻¹ by a median of under 0.1% (at most 0.9%), and moved or split the lower ones by a median 0.7% (at most 7.4%). The former's intensities of over 10 km/mol changed by a median of under 1% (at most 87%).", "On 10 structures, a cutoff of 800 eV with finer grids (or on a metal a finer k-mesh and semicore shells) moved the bands above 1200 cm⁻¹ by a median 0.4% (at most 0.9%), and moved or split the lower ones by a median 0.2% (at most 2.1%). The former's intensities of over 10 km/mol changed by a median 3% (at most 25%).", "Wavenumbers are unscaled, and are for this one structure at rest, with its periodic images moving in phase. Overtones, Fermi resonances, line widths, temperature, other conformers and sites, and coupling to groups that are held are all left out."], "after_the_step": {"moving_atoms": "MoGe₄O₂Cl₂", "modes_given": "5 of 27", "bands": [{"assignment": "Mo–O stretch of O on Mo", "at": "O75", "modes": 1, "harmonic_per_cm": {"r²SCAN+rVV10": 983, "rev-vdW-DF2": 938, "PBEsol": 962}, "normal_intensity_km_per_mol": {"r²SCAN+rVV10": 0.6, "rev-vdW-DF2": 0.6, "PBEsol": 0.7}, "in_plane_intensity_km_per_mol": {"PBEsol": 370}, "bond_Å": {"r²SCAN+rVV10": 1.68, "rev-vdW-DF2": 1.697, "PBEsol": 1.686}, "force_constant_eV_per_Å2": 48.0}, {"assignment": "Mo–O stretch of O on Ge and Mo", "at": "O74", "modes": 1, "harmonic_per_cm": {"r²SCAN+rVV10": 697, "rev-vdW-DF2": 668, "PBEsol": 686}, "normal_intensity_km_per_mol": {"r²SCAN+rVV10": 0.0, "rev-vdW-DF2": 0.5, "PBEsol": 0.2}, "in_plane_intensity_km_per_mol": {"PBEsol": 390}, "bond_Å": {"r²SCAN+rVV10": 1.835, "rev-vdW-DF2": 1.844, "PBEsol": 1.834}, "force_constant_eV_per_Å2": 23.0}, {"assignment": "Ge–O stretch of O on Ge and Mo", "at": "O74", "modes": 1, "harmonic_per_cm": {"r²SCAN+rVV10": 488, "rev-vdW-DF2": 448, "PBEsol": 463}, "normal_intensity_km_per_mol": {"r²SCAN+rVV10": 6.1, "rev-vdW-DF2": 4.4, "PBEsol": 4.9}, "in_plane_intensity_km_per_mol": {"PBEsol": 310}, "bond_Å": {"r²SCAN+rVV10": 1.898, "rev-vdW-DF2": 1.927, "PBEsol": 1.908}, "force_constant_eV_per_Å2": 8.2}, {"assignment": "Mo–Cl stretch of Cl on Mo", "at": "Cl77", "modes": 1, "harmonic_per_cm": {"r²SCAN+rVV10": 408, "rev-vdW-DF2": 391, "PBEsol": 405}, "normal_intensity_km_per_mol": {"r²SCAN+rVV10": 44, "rev-vdW-DF2": 39, "PBEsol": 39}, "in_plane_intensity_km_per_mol": {"PBEsol": 74}, "bond_Å": {"r²SCAN+rVV10": 2.26, "rev-vdW-DF2": 2.273, "PBEsol": 2.254}, "force_constant_eV_per_Å2": 14.2}, {"assignment": "Ge–Cl stretch of Cl on Ge", "at": "Cl76", "modes": 1, "harmonic_per_cm": {"r²SCAN+rVV10": 376, "rev-vdW-DF2": 352, "PBEsol": 367}, "normal_intensity_km_per_mol": {"r²SCAN+rVV10": 3.8, "rev-vdW-DF2": 4.5, "PBEsol": 4.7}, "in_plane_intensity_km_per_mol": {"PBEsol": 16}, "bond_Å": {"r²SCAN+rVV10": 2.191, "rev-vdW-DF2": 2.219, "PBEsol": 2.196}, "force_constant_eV_per_Å2": 11.2}], "agreement": "rev-vdW-DF2's wavenumbers lie a mean 5.5% below r²SCAN+rVV10's, and it agrees on the order of 3 of 3 pairs of bands 20 to 200 cm⁻¹ apart. PBEsol's wavenumbers lie a mean 2.4% below r²SCAN+rVV10's, and it agrees on the order of 3 of 3 pairs of bands 20 to 200 cm⁻¹ apart.", "positions_Å": "Ge42 7.12 6.96 12.62; Ge49 6.31 4.96 13.91; Ge50 9.09 7.89 13.94; Ge53 10.86 6.09 13.88; Mo73 7.02 7.57 15.37; O74 6.02 6.03 15.44; O75 6.14 8.99 15.19; Cl76 11.31 5.68 15.99; Cl77 8.19 7.67 17.30"}, "notes": ["No bands were calculated before the step, where the reacting site has only bare atoms."], "run_times": ["r²SCAN+rVV10 relaxation in VASP, after a rough warm-up in PBEsol (77 atoms): 1,020 s on 32 vCPUs (Intel Xeon).", "r²SCAN+rVV10 force constants and dipole derivatives by finite differences in VASP, after a rough warm-up in PBEsol, 3 runs (77 atoms): 2,737 to 8,494 s each on 32 vCPUs (AMD EPYC).", "r²SCAN+rVV10 forces in two fields along the normal in VASP, after a rough warm-up in PBEsol (77 atoms): 839 s on 32 vCPUs (AMD EPYC).", "rev-vdW-DF2 relaxation in VASP, after a rough warm-up in PBEsol (77 atoms): 1,759 s on 16 vCPUs (AMD EPYC).", "rev-vdW-DF2 force constants and dipole derivatives by finite differences in VASP, after a rough warm-up in PBEsol, 2 runs (77 atoms): 1,938 to 31,039 s each on 16 vCPUs (AMD EPYC).", "rev-vdW-DF2 forces in two fields along the normal in VASP, after a rough warm-up in PBEsol (77 atoms): 696 s on 16 vCPUs (AMD EPYC).", "PBEsol relaxation in VASP, after a rough warm-up in PBEsol (77 atoms): 943 s on 16 vCPUs (AMD EPYC).", "PBEsol force constants and dipole derivatives by finite differences in VASP, after a rough warm-up in PBEsol, 2 runs (77 atoms): 1,116 to 8,657 s each on 16 vCPUs (AMD EPYC).", "PBEsol Born charges by perturbation theory in VASP, after a rough warm-up in PBEsol (77 atoms): 1,985 s on 16 vCPUs (Intel Xeon).", "PBEsol forces in two fields along the normal in VASP, after a rough warm-up in PBEsol (77 atoms): 691 s on 16 vCPUs (AMD EPYC)."]}